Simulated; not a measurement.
{"film": "amorphous In–Ga–Zn oxide (In:Ga:Zn = 10:1:1)", "defect": "one added H", "series": "Added H atoms in amorphous In–Ga–Zn oxide (In:Ga:Zn = 10:1:1), from site to site", "method": "Plane-wave PAW DFT in our DFT code, at the one k-point (¼, ¼, ¼) and at the film's own fixed lattice. r²SCAN found the structures, with the middle of a smooth cutoff at 330 eV in the searches and then at 540 eV. HSE06, DD-PBE0 and HISS are single points at those structures, at 510 eV. DD-PBE0 has 1/ε∞ = 0.25 of exact exchange, by the film's calculated ε∞, and HISS is a double range-separated hybrid. An even number of electrons was relaxed without spin, and then tested for a lower magnetic state in r²SCAN, but in the hybrids only at saddles with a narrow gap. \"HSE06, relaxed\" is no single point, but has each structure converged again in HSE06. At each charge DFT relaxed starting structures about the site, and for a full shell that stayed there a learned potential proposed more. The lowest form at the site was taken, which needn't be the lowest in the cell. Where hops were searched, it then settled, step by step, into any lower minimum that it reaches with its electrons kept, either over less than 0.2 eV or, if that minimum is no hop away, by a way no higher than its lowest hop. Values are for the settled form unless they say otherwise. H was searched throughout one sphere, of radius 3.5 Å about an O, so its forms lie at different places. At +1 it's a hydroxyl. At −1 it was searched as H⁻ on metal, and separately as a hydroxyl beside two electrons that metals trap within 4.2 Å of the H, and a level takes the lower of those in each method unless it says otherwise. That second search mostly began by drawing two metals together as the O between them made way. It had no learned potential, hops or settling, so how fast its form arises is unknown, and charge 0 wasn't started from it. A formation energy has the Fermi level at the conduction edge, counts O from ½O₂ and H from ½H₂ at rest, and has Kumagai and Oba's correction for a charge's images. A level (q/q′) is the Fermi level at which those charges tie. Levels are counted from the same method's conduction edge in the perfect cell, with its atoms at rest, so a negative one is in the gap and a positive one in the band. That edge is at Γ, from a 2×2×2 mesh. Electrons that spread over more than a quarter of the atoms are the band's, and give no value. Atoms' shares and charges, lengths and harmonic wavenumbers are r²SCAN's. A free energy adds the ideal gas and three modes for each atom that comes or goes, and no other change in the film's vibrations or edges. To see whether the glass itself had relaxed, each full shell's form was undone, with any missing O put back in the best of up to 25 holes. A form one hop away wasn't, and may include such a gain. It's the end of one of the lowest few hops, and others may end lower. In, Ga and Zn count as bonded to O within 2.65, 2.35 and 2.5 Å, and to H within 2.45, 2.2 and 2.25. A bond to O is broken or made if it passes that by 0.15 Å on both sides. Coordinates are in Å from the O, the vacant site, the H or the middle of two H.", "film's_making": "The film is modelled by 7 cubic, periodic and stoichiometric cells of 177 atoms, with no surface and no hydrogen of their own. A learned potential cooled each from a melt, at 30 K/ps from 1,900 to 700 K, at no pressure. Most compositions were cooled more slowly, but those like this one then tend to crystallise. 1 more of this film's cells was dropped for beginning to crystallise. r²SCAN relaxed the cells to zero pressure, though a cube keeps a shear stress of about 1 GPa, and aged them: it put a vacancy (neutral, and +2) or a proton at each O, or a hydride beside each metal atom, relaxed, undid that and relaxed again, and kept any form that was over 0.04 eV lower with no O–O or metal–metal bond. A wider search can still find lower ones. A sputtered or ALD film isn't made so, and its structure may differ.", "known_errors": "At 34 sites r²SCAN's search was repeated with twice the effort and another seed. Of their 60 forms, 49 kept their energy within 0.05 eV. Seven came out lower, by up to 0.4 eV (about 30% of r²SCAN's gap), and four higher, by up to 0.75. Forms in five compositions were relaxed again in cells eight times as large, in r²SCAN at the lower cutoff and with no new search. Some bare vacancies then gave their electrons to the band, and fell by 0.4 to 1.5 eV (30% of r²SCAN's gap or more), so the small cell can hold forms that a film wouldn't. They were all three neutral ones whose filled level lay within 0.3 eV of the conduction edge, three of 13 from there to 0.7, and seven of nine at +1 within 0.6, but none of 13 deeper forms. With electrons kept at the defect, 39 levels moved by 0.05 eV (root mean square; 4% of that gap), and 81 formation energies by 0.06, but 20 others, in which more than five atoms move over 0.5 Å, by 0.18 (15%). At the same structures, 16 r²SCAN levels differed in VASP by 0.04 eV, and 40 formation energies by 0.07 (root mean squares; 3 and 5% of the gap). From each method's conduction edge, 29 levels lay on average 0.57 eV higher in r²SCAN than in the RPA with G₀W₀'s edge, and 0.40 higher in HSE06 (19 and 14% of G₀W₀'s gap). DD-PBE0's and HISS's differed from the RPA's by 2 and 5% of it (root mean squares), though their gaps are 17% wider. Those tests were made before the hydroxyl was searched at −1. With about twice the starts its energy stayed within 0.05 eV at 17 of 24 sites, fell at six, by up to 0.3 eV (about 25% of r²SCAN's gap), and rose at one, by 0.4. A site then also starts from the whole cell's other minima, which lowered about one in eight, by a median of 0.3 eV and up to 1.2. Others may be missed by as much. In cells eight times as large, 20 forms with two electrons trapped beside one H were relaxed again too. Five of the nine whose filled level lay over r²SCAN's conduction edge or within 0.3 eV of it gave them to the band, but none of 11 deeper ones. With their electrons kept, their levels moved by 0.05 eV (root mean square; 3% of r²SCAN's gap). With the hydroxyl, 13 r²SCAN levels differed in VASP by 0.02 eV (2% of the gap), and 11 lay on average 0.57 eV over the RPA's, HSE06's 0.36 over, DD-PBE0's 0.04 under and HISS's 0.06 over (19, 12, 1 and 2% of G₀W₀'s gap). The correction for images puts its whole charge at the H, which by a model of two point charges lowers its level by about 0.02 eV.", "lab_check": "We found no measured thermodynamic level or formation energy of this defect in an amorphous film, so those and their trends with composition are unchecked. r²SCAN and HSE06 make H a shallow donor in crystalline ZnO, In₂O₃ and β-Ga₂O₃, as H or muonium is observed to be, while DD-PBE0 and HISS put its (+1/−1) level 0.3 eV under β-Ga₂O₃'s conduction edge. In dense amorphous InGaZnO₄ each method makes the lowest H⁺ stabler than the lowest H⁻ up to the conduction edge, in all eight cells, and in HSE06 no neutral atom was stable at any of 58 sites, as measured carriers and muons imply. A hydroxyl beside two trapped electrons, which was searched after that check, is stabler than the cell's lowest H⁺ at the edge in one of them in DD-PBE0 and HISS, and in none in r²SCAN or HSE06. With no bar set, H⁻'s filled level there (at the 50 or so sites where it stood out from the valence band) was on average 27% shallower in HSE06 than a measured state that grows with H but may be OH's, and 3 to 6% deeper in HISS and DD-PBE0. Five of hydrogen's harmonic wavenumbers in crystalline ZnO and In₂O₃ were 5.3% from measured ones in r²SCAN (root mean square, with the stretches' anharmonicity taken out), which just misses our bar of 5%. HSE06's gap of amorphous InGaZnO₄ is 21% under measured ones, and DD-PBE0's and HISS's are 8 to 9% over.", "cell": {"atoms": "In60 Ga6 Zn6 O105", "side_Å": 13.35, "film's_density_g/cm³": 6.57}, "site": "cell 5, site 78, an O that was chosen at random, apart from its cell's others", "cell's_gap_eV": {"r²SCAN": 0.99, "HSE06": 2.01, "DD-PBE0": 2.7, "HISS": 2.91, "HSE06, relaxed": 2.12}, "calculated_static_permittivity_in_the_correction": 14.6, "charges": [{"charge": "+1", "starting_structures": "50, of which 10 went to another place or bonding", "hydrogen_is": "a hydroxyl", "hydrogen": [{"nearest_O_Å": 0.968, "next_O_Å": 2.6, "between_those_O_Å": 3.49, "nearest_O's_metals": "In at 2.15 Å (5 O), In at 2.16 Å (5 O), In at 2.33 Å (6 O)", "Bader_charge_e": 0.6}], "from_the_chosen_site_Å": 3.35, "film's_change": {"furthest_move": "In by 0.56 Å", "move_over_0.5_Å": "1 In", "bonds_broken": "2 In–O", "bonds_made": "2 In–O"}, "atoms_within_3.5_Å_xyz": "H 0.00 0.00 0.00; O 0.73 -0.49 0.40; O -1.23 1.08 -2.02; O -2.05 -1.55 -0.59; In 2.45 -0.52 -0.89; In 0.00 -2.15 1.59; O 0.52 2.08 1.61; O 1.00 -1.19 -2.36; In 1.96 0.58 2.06; Zn -2.82 0.08 -1.20; O 1.59 2.14 -1.60; In -0.32 2.85 -1.28; O -2.89 0.98 0.79; O 0.48 -0.65 3.08; In -1.49 2.02 2.09; In -0.80 -2.51 -1.98; O 0.33 -3.31 -0.16; O 3.26 0.94 0.39", "H's_wavenumbers_cm⁻¹": [3703, 835, 557], "formation_energy_eV": {"r²SCAN": -1.36, "HSE06": -1.27, "DD-PBE0": -0.97, "HISS": -0.99, "HSE06, relaxed": -1.23}, "of_which_the_images'_correction_in_r²SCAN_eV": 0.07, "to_add_for_a_free_energy_eV": {"for its H, against 0.05 bar of H₂": {"100 °C": 0.43, "250 °C": 0.55}}}, {"charge": "0", "searched_without": "any start from the hydroxyl beside trapped electrons, which with one electron may be a form too, and the lowest", "starting_structures": "2, of which 2 gave electrons to the conduction band", "no_form": "r²SCAN found none here, and the hybrids weren't tried."}, {"charge": "−1", "searched_as": "H⁻ on metal", "starting_structures": "45, of which 5 went to another place or bonding and 17 gave electrons to the conduction band", "hydrogen_is": "H on metal", "hydrogen": [{"nearest_O_Å": 2.511, "its_metals": "In at 1.79 Å (4 O)", "Bader_charge_e": -0.4}], "from_the_chosen_site_Å": 3.87, "film's_change": {"furthest_move": "O by 0.47 Å", "bonds_made": "1 In–O"}, "atoms_within_3.5_Å_xyz": "H 0.00 0.00 0.00; In -1.04 0.68 1.29; Ga 1.50 0.53 -1.64; O 0.13 1.70 -1.84; O 1.03 -0.35 2.27; O -2.54 0.03 -0.89; O 2.54 -0.90 -0.75; O 0.58 -0.81 -2.67; In 2.64 0.20 1.16; In -1.44 -1.01 -2.30; O -0.84 2.73 0.81; O -0.78 -2.59 1.52; O 2.60 1.70 -0.39; O -2.93 -0.34 1.86", "H's_wavenumbers_cm⁻¹": [1471, 805, 524], "highest_filled_Kohn–Sham_level_with_over_8%_on_H,_where_near_or_over_the_valence_edge_eV": {"r²SCAN": -0.76, "HSE06": -1.55, "DD-PBE0": -2.23, "HISS": -2.32, "HSE06, relaxed": -1.7}, "formation_energy_eV": {"r²SCAN": 1.59, "HSE06": 1.36, "DD-PBE0": 1.05, "HISS": 0.84, "HSE06, relaxed": 1.3}, "of_which_the_images'_correction_in_r²SCAN_eV": 0.1, "to_add_for_a_free_energy_eV": {"for its H, against 0.05 bar of H₂": {"100 °C": 0.29, "250 °C": 0.4}}}, {"charge": "−1", "searched_as": "a hydroxyl beside two trapped electrons", "starting_structures": "100, of which 73 gave electrons to the conduction band, 1 trapped their charge elsewhere in the film and 2 went to another place or bonding", "hydrogen_is": "a hydroxyl", "hydrogen": [{"nearest_O_Å": 0.979, "next_O_Å": 1.93, "between_those_O_Å": 2.85, "nearest_O's_metals": "In at 2.17 Å (6 O), Ga at 2.28 Å (6 O), In at 2.35 Å (5 O)", "Bader_charge_e": 0.58}], "trapped_electrons": {"of_the_highest_filled_level": "In with 5 O has 19% (and gains 0.56 e), In with 4 O has 13% (and gains 0.42 e)", "closest_of_those_metals": "In–In at 2.93 Å, against 3.30 in the perfect film"}, "from_the_chosen_site_Å": 3.27, "film's_change": {"furthest_move": "O by 1.63 Å", "move_over_0.5_Å": "3 O", "bonds_broken": "2 In–O"}, "atoms_within_3.5_Å_xyz": "H 0.00 0.00 0.00; O 0.21 0.94 -0.15; O -0.66 -1.55 0.94; In -1.56 1.90 0.66; In 2.38 0.95 0.76; In 1.27 -1.51 1.92; Ga 1.40 1.39 -2.04; O 2.54 -0.09 -1.31; Ga -0.79 -2.70 -0.48; O -2.52 1.01 -1.30; O -2.16 -1.74 -1.41; O 0.51 0.08 -3.13; In -1.50 -0.06 -2.80; O 0.65 -2.79 -1.62; O -3.08 0.53 1.37", "H's_wavenumbers_cm⁻¹": [3471, 1014, 830], "trapped_electrons'_Kohn–Sham_level_eV": {"r²SCAN": 0.09, "HSE06": -0.32, "DD-PBE0": -0.95, "HISS": -0.71, "HSE06, relaxed": -0.5}, "formation_energy_eV": {"r²SCAN": 0.92, "HSE06": 0.68, "DD-PBE0": 0.39, "HISS": 0.45, "HSE06, relaxed": 0.63}, "of_which_the_images'_correction_in_r²SCAN_eV": 0.07, "to_add_for_a_free_energy_eV": {"for its H, against 0.05 bar of H₂": {"100 °C": 0.45}}, "relaxed_at_+1,_in_r²SCAN_at_the_lower_cutoff": {"over_the_form_given_at_+1_eV": 0.22, "film's_furthest_atom_from_its_first_place_Å": 0.73}}], "level_(+1/−1)_from_the_conduction_edge_eV": {"r²SCAN": 1.14, "HSE06": 0.97, "DD-PBE0": 0.68, "HISS": 0.72, "HSE06, relaxed": 0.93}, "that_level_with_each_form_at_−1_eV": {"searched as H⁻ on metal": {"r²SCAN": 1.48, "HSE06": 1.31, "DD-PBE0": 1.01, "HISS": 0.92, "HSE06, relaxed": 1.27}, "searched as a hydroxyl beside two trapped electrons": {"r²SCAN": 1.14, "HSE06": 0.97, "DD-PBE0": 0.68, "HISS": 0.72, "HSE06, relaxed": 0.93}}, "stable_charge_at_the_conduction_edge,_before_any_hop": {"r²SCAN": "+1", "HSE06": "+1", "DD-PBE0": "+1", "HISS": "+1", "HSE06, relaxed": "+1"}, "those_methods_agree_on_it": true, "notes": ["In the first form at −1, it settled outside the places or the bonding that were searched, and the values are for where it went.", "In the second form at −1, in r²SCAN, the highest filled level lies over the conduction edge or within 0.3 eV of it, so in a larger cell the band may take its electrons."], "note_on_the_runs": "A run of rough relaxations has up to four, with the time of all and the steps of the longest.", "run_times": ["rough r²SCAN relaxations of a search, in our DFT code, 28 runs (177 to 178 atoms): 34 to 442 s each on 8 vCPUs (AMD EPYC, Intel Xeon).", "relaxations with a learned potential, and not DFT, 2 runs (178 atoms): 7 to 8 s each on one shared H100.", "rough r²SCAN relaxations of a search, in our DFT code, 31 runs (177 to 178 atoms): 155 to 2,813 s each on 4 vCPUs (AMD EPYC, Intel Xeon).", "r²SCAN relaxation and single point, in our DFT code, 3 runs (178 atoms): 197 to 799 s each on 8 vCPUs (AMD EPYC, Intel Xeon).", "single points in HSE06, DD-PBE0, HISS, with the search for lower states, in our DFT code, 2 runs (178 atoms): 721 to 786 s each on 16 vCPUs (AMD EPYC).", "HSE06 relaxation and single point, in our DFT code, 2 runs (178 atoms): 26 to 27 s each on one H100.", "r²SCAN force constants by finite differences, in our DFT code, 3 runs (178 atoms): 184 to 686 s each on 8 vCPUs (AMD EPYC, Intel Xeon).", "HSE06 relaxation and single point, in our DFT code (178 atoms): 419 s on 16 vCPUs (AMD EPYC).", "the molecule H₂ in each method, in our DFT code (2 atoms): 65 s on one H200.", "single points in HSE06, DD-PBE0, HISS, with the search for lower states, in our DFT code (178 atoms): 52 s on one H100.", "r²SCAN relaxation and single point, in our DFT code (177 atoms): 12 s on one H200.", "single points in HSE06, DD-PBE0, HISS, with the search for lower states, in our DFT code (177 atoms): 42 s on one H200.", "HSE06 relaxation and single point, in our DFT code (177 atoms): 22 s on one H200.", "single points in r²SCAN, HSE06, DD-PBE0, HISS, with the search for lower states, in our DFT code (177 atoms): 136 s on one H200.", "single points in HSE06, with the search for lower states, in our DFT code (177 atoms): 42 s on one H200."]}